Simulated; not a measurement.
{"formula": "BN", "space_group": "P6_3/mmc", "property": "a dopant's or impurity's charge states, levels and formation energy", "of": {"defect": "Ga on B's site"}, "series": ["Guests on B's site in BN (P6_3/mmc)", "Ga on B's site in different crystals"], "results": {"r²SCAN+rVV10": {"method": {"name": "r²SCAN+rVV10 supercell at one k-point, searched from several starting structures in PBEsol, corrected for its size, and set against HSE06's band edges, with the energies of the states that are stable or nearly so from a larger supercell of 200 atoms", "program": "VASP 6.6.1 for the supercells and the alignment of the band edges, and our DFT code for the host's permittivities, gap in HSE06 and competing phases, with our own scripts for the search, the relaxations and the size correction", "known_error": "As it's run here, against 16 measured levels of s and p elements on a site (12 in Si or Ge), this method was 0.09 eV off on average, or 7% of the gap (34% at worst), where guessing mid-gap is 31% off. That passed our mark. It gave no value for 2 more. The tests of the method as it's run here weren't blind: the calculation, and our rules for which values count, were refined after results on those cases had been seen, though nothing was fitted to them. Localised holes have come out as much as 0.8 eV too deep, which for Zn in Ga₂O₃ was 108% of the measured depth. Formation energies were checked only for 8 interstitial 3d metals in Si, and were 0.43 eV (16%) from measured ones on average, and mostly too low.", "formation_energies": "They are VASP's, all lowered by 0.09 eV, which is our DFT code's difference from it on single points at a charge of 0, each with its own elements. That is because VASP's PAW files here are lighter."}, "values": {"host_band_gap_in_HSE06_eV": 5.51, "stable_charges": [1, 0, -2], "further_charges_may_be_stable": true, "transition_levels": [{"charges": "+1/0", "rests_on": "the carrier's orbital in the distorted cell without it, which avoids self-interaction", "above_valence_band_eV": 0.58, "below_conduction_band_eV": 4.93, "kind": "hole localised at the defect"}, {"charges": "0/-2", "above_valence_band_eV": 4.63, "below_conduction_band_eV": 0.88}], "formation_energy_with_fermi_level_at_valence_band_top_eV": {"+1": 2.47, "0": 3.05, "-1": 7.77, "-2": 12.31}, "formation_energy_with_fermi_level_in_mid_gap_eV": 3.05, "growth_for_these_energies": {"favours_the_defect": "most", "chemical_potentials_from_elements_at_0_K_eV": {"Ga": -0.39, "B": -1.77}, "in_equilibrium_with": ["solid GaN from the Materials Project"]}, "unpaired_electrons": {"+1": 1, "0": 0, "-2": 0}, "capture_of_a_carrier": {"charge_before": -2, "captures": "hole", "zero_phonon_line_eV": 4.54, "relaxation_energy_eV": 1.02, "mean_phonon_energy_meV": 93, "huang_rhys_factor": 11.0, "classical_barrier_to_nonradiative_capture_eV": 3.05, "emission_peak_if_radiative_eV": 3.53, "emission_width_at_300_K_eV": 0.74}}, "bader_charges": {"method": "Bader's partition of r²SCAN+rVV10's density in our DFT code, on VASP's structures and spins, in units of e. They are usually much smaller than formal charges.", "by_the_cell's_charge": {"0": {"guest": 1.72, "atom_that_it_replaces": 2.31, "nearest_neighbours": [{"element": "N", "count": 4, "mean_charge": -2.16, "in_the_perfect_crystal": -2.31}]}, "−2": {"guest": 1.17, "atom_that_it_replaces": 2.31, "nearest_neighbours": [{"element": "B", "count": 1, "mean_charge": 1.65, "in_the_perfect_crystal": 2.31}, {"element": "N", "count": 3, "mean_charge": -2.18, "in_the_perfect_crystal": -2.31}]}}}, "second_code": {"method": "Our DFT code repeated the stable states in r²SCAN+rVV10 as single points on VASP's structures and spins, with its own PAW files and its own energies of the elements. It then searched each for a lower electronic state, with the spin free and the atoms held. The structures, the band edges, any change in a larger supercell and any hydrogen-like estimate are taken from the first calculation, so those aren't checked. For a localised carrier only the closed shell at its structure was repeated, since its energy is taken from that.", "levels_above_valence_band": {"(+1/0)": {"VASP_eV": 0.58, "dft_eV": 0.56, "difference_as_percent_of_the_gap": -0.4}, "(0/−2)": {"VASP_eV": 4.63, "dft_eV": 4.64, "difference_as_percent_of_the_gap": 0.2}}, "formation_energy_from_the_elements_in_mid_gap": {"VASP_eV": 4.53, "dft_eV": 4.44, "difference_as_percent": -2.0}, "search_by_charge": {"0": "It found no state more than 0.05 eV lower.", "−2": "It found no state more than 0.05 eV lower."}}, "g0w0": {"method": "Our DFT code ran G₀W₀ from r²SCAN, without spin–orbit coupling, on the host's own cell, with a k-mesh of 6×6×2, and on the defect's closed shells, with the supercell's 96 sites and one k-point. A closed shell's quasiparticle gives the level with the atoms held, and our own code corrects that for the cell's size, taking its charge as a point. VASP's energy of the relaxation that follows is added where an electron leaves, and subtracted where one arrives. A level that takes several electrons at once is the mean of its steps. These levels weren't converged in the cell's size or checked against measurements, and a d or f level can depend strongly on the functional from which G₀W₀ starts.", "host's_gap_eV": 6.34, "levels": {"(0/−2)": {"r²SCAN+rVV10's_level_as_percent_of_HSE06's_gap": 84, "G₀W₀'s_level_above_its_valence_band_eV": 5.13, "as_percent_of_its_gap": 81, "steps": [{"from_charge": 0, "to_charge": -1, "G₀W₀'s_level_with_the_atoms_held_eV": 6.54, "r²SCAN+rVV10's_relaxation_energy_eV": 1.15, "change_in_a_larger_supercell_eV": -0.04}, {"from_charge": -2, "to_charge": -1, "G₀W₀'s_level_with_the_atoms_held_eV": 3.96, "r²SCAN+rVV10's_relaxation_energy_eV": 1.02, "change_in_a_larger_supercell_eV": -0.07}]}}}}, "HSE06": {"method": {"name": "HSE06 supercell at one k-point, with the atoms relaxed from where r²SCAN+rVV10 left them after a search in PBEsol, and corrected for its size, with r²SCAN+rVV10's changes of energy in a larger supercell of 200 atoms", "program": "Our DFT code, after the semilocal runs in VASP 6.6.1, with our own scripts for the search, the relaxations and the size correction", "known_error": "As it's run here, against 18 measured levels of s and p elements on a site (13 in Si or Ge), this method was 0.08 eV off on average, or 9% of the gap (36% at worst), and mostly too high, where guessing mid-gap is 32% off. That passed our mark. The tests of the method as it's run here weren't blind: the calculation, and our rules for which values count, were refined after results on those cases had been seen, though nothing was fitted to them. It usually binds a localised hole less deeply than the study in r²SCAN does."}, "values": {"stable_charges": null, "transition_levels": null}}, "DD-RSH-CAM": {"method": {"name": "DD-RSH-CAM supercell at one k-point, with the atoms relaxed from where r²SCAN+rVV10 left them after a search in PBEsol, and corrected for its size, with r²SCAN+rVV10's changes of energy in a larger supercell of 200 atoms", "program": "Our DFT code, after the semilocal runs in VASP 6.6.1, with our own scripts for the search, the relaxations and the size correction", "known_error": "As it's run here, against 16 measured levels of s and p elements on a site (13 in Si or Ge), this method was 0.10 eV off on average, or 10% of the gap (42% at worst), and mostly too high, where guessing mid-gap is 31% off. That passed our mark. It gave no value for 2 more. The tests of the method as it's run here weren't blind: the calculation, and our rules for which values count, were refined after results on those cases had been seen, though nothing was fitted to them. Localised holes have come out over 1 eV too deep, which for Li in MgO is over 150% of the measured depth."}, "values": {"host_band_gap_eV": 6.73, "stable_charges": [1, 0, -2], "transition_levels": [{"charges": "+1/0", "above_valence_band_eV": 0.67, "below_conduction_band_eV": 6.06}, {"charges": "0/-2", "above_valence_band_eV": 5.59, "below_conduction_band_eV": 1.14}]}}}, "agreement": "The functionals r²SCAN+rVV10 and DD-RSH-CAM agree that this defect can turn positive (a donor level) or negative (an acceptor level), and that it is stable at a charge of +1, 0 and −2. A level counts here however deep it is, and needn't dope the crystal. Further charges may be stable in r²SCAN+rVV10. The defect has no settled list of charges in HSE06. Of the levels that can be compared, (+1/0) differs most: r²SCAN+rVV10 and DD-RSH-CAM put it 11% and 10% of the way up their gaps, and differ by 1% of the gap. Levels that aren't settled in HSE06 are left out of this comparison, and may differ more. These results aren't independent: the hybrids start from r²SCAN+rVV10's structures and spins, or from each other's, and try no other charge, and r²SCAN+rVV10 takes HSE06's band edges.", "formation_energy_from_the_elements_in_mid_gap": {"about": "The guest comes from its element at 0 K, and any atom that it replaces returns to its own, so no compound limits their chemical potentials. The Fermi level is in the middle of HSE06's gap, and each method has its own lowest charge there. The elements have r²SCAN's structures and magnetic orders in each method, but for weak moments and moves worth under 0.05 eV, and any change that r²SCAN found in a larger supercell is added in each. Unless it's noted otherwise, the r²SCAN and rev-vdW-DF2 values are VASP's, shifted by our DFT code's difference from it on single points in r²SCAN. The HSE06 value comes from the same code and supercells as its levels, with no dispersion forces. The rev-vdW-DF2 value comes from single points in VASP on r²SCAN's structures and spins, at each charge within 0.5 eV of the lowest in r²SCAN. HSE06's and rev-vdW-DF2's formation energies haven't been checked against measurements.", "r²SCAN+rVV10": {"program": "VASP, shifted towards our DFT code", "charge": 0, "energy_eV": 4.44}, "HSE06": {"no_value": "It isn't settled in this method."}, "rev-vdW-DF2": {"program": "VASP, shifted towards our DFT code", "charge": 0, "energy_eV": 4.54}, "agreement": {"on_the_sign": "they agree", "spread_eV": 0.1, "spread_as_percent_of_the_mean_size": 2}}, "explaining_quantities": {"about": "These are for the first supercell, and the charges that came out stable, except those whose energy is only an estimate. Each functional relaxes from the last one's structure, and stops once it's predicted to gain under 8 meV more (16 in r²SCAN, after its first step), so distances may be a few hundredths of an Å off its own minimum, or still the last one's. One k-point can split bonds that should be equal, by as much as 6% for a soft centre in a narrow gap, and so a splitting of that size doesn't show a real distortion. A guest's move off its site may be false too. Orbitals are Kohn–Sham ones at the supercell's one k-point, which misses the band edges, and count from that functional's own valence-band top with no correction for the cell's charge, so they aren't transition levels. The nearest atoms needn't all be bonded.", "host_band_edges_on_r²SCAN+rVV10's_structure_with_the_mean_potentials_aligned": {"r²SCAN+rVV10": {"valence_band_top_eV": 0.0, "conduction_band_bottom_eV": 4.76}, "HSE06": {"valence_band_top_eV": -0.55, "conduction_band_bottom_eV": 4.96}}, "host_static_permittivity_in_r²SCAN_principal_values": [3.2, 6.3, 6.3], "r²SCAN+rVV10": {"moments_and_shares": "within VASP's atomic spheres", "nearest_atoms_of_the_replaced_atom_Å": {"N": [1.44, 1.44, 1.44]}, "by_charge": {"+1": {"nearest_atoms_Å": {"N": [1.8, 1.8, 1.86, 2.05]}, "guest_off_its_site_Å": 1.13, "largest_move_of_a_host_atom_Å": 0.41, "percent_of_the_trapped_carrier_on_the_guest": 6}, "0": {"nearest_atoms_Å": {"N": [1.8, 1.8, 1.8, 2.17]}, "guest_off_its_site_Å": 1.06, "largest_move_of_a_host_atom_Å": 0.49, "the_cell's_moment_μB": 0, "highest_filled_orbital": {"eV": 0.13, "percent_on_the_guest": 2}, "lowest_empty_orbital": {"eV": 4.97, "percent_on_the_guest": 3}}, "-2": {"nearest_atoms_Å": {"N": [1.9, 1.9, 1.95], "B": [2.15]}, "guest_off_its_site_Å": 1.04, "largest_move_of_a_host_atom_Å": 0.62, "the_cell's_moment_μB": 0, "highest_filled_orbital": {"eV": 2.46, "percent_on_the_guest": 32}, "lowest_empty_orbital": {"eV": 5.13, "percent_on_the_guest": 0}}}}, "HSE06": {"moments_and_shares": "Hirshfeld's and Voronoi's, in our DFT code", "nearest_atoms_of_the_replaced_atom_Å": {"N": [1.44, 1.44, 1.44]}, "by_charge": {"0": {"is_settled": false, "nearest_atoms_Å": {"N": [1.78, 1.78, 1.78, 2.2]}, "guest_off_its_site_Å": 0.95, "largest_move_of_a_host_atom_Å": 0.44, "the_cell's_moment_μB": 0, "highest_filled_orbital": {"eV": 0.06, "percent_on_the_guest": 1}, "lowest_empty_orbital": {"eV": 5.74, "percent_on_the_guest": 2}}, "-2": {"is_settled": false, "nearest_atoms_Å": {"N": [1.9, 1.9, 1.93], "B": [2.15]}, "guest_off_its_site_Å": 1.02, "largest_move_of_a_host_atom_Å": 0.58, "the_cell's_moment_μB": 0, "highest_filled_orbital": {"eV": 2.68, "percent_on_the_guest": 22}, "lowest_empty_orbital": {"eV": 5.88, "percent_on_the_guest": 0}}}}, "DD-RSH-CAM": {"moments_and_shares": "Hirshfeld's and Voronoi's, in our DFT code", "nearest_atoms_of_the_replaced_atom_Å": {"N": [1.44, 1.44, 1.44]}, "by_charge": {"+1": {"nearest_atoms_Å": {"N": [1.79, 1.79, 1.86, 2.05]}, "guest_off_its_site_Å": 1.05, "largest_move_of_a_host_atom_Å": 0.33, "the_cell's_moment_μB": 1, "moment_on_the_guest_μB": 0.03, "highest_filled_orbital": {"eV": 0.0, "percent_on_the_guest": 1}, "lowest_empty_orbital": {"eV": 2.21, "percent_on_the_guest": 2}}, "0": {"nearest_atoms_Å": {"N": [1.77, 1.77, 1.78, 2.2]}, "guest_off_its_site_Å": 0.9, "largest_move_of_a_host_atom_Å": 0.38, "the_cell's_moment_μB": 0, "highest_filled_orbital": {"eV": 0.05, "percent_on_the_guest": 1}, "lowest_empty_orbital": {"eV": 6.94, "percent_on_the_guest": 2}}, "-2": {"nearest_atoms_Å": {"N": [1.9, 1.9, 1.93], "B": [2.17]}, "guest_off_its_site_Å": 1.01, "largest_move_of_a_host_atom_Å": 0.57, "the_cell's_moment_μB": 0, "highest_filled_orbital": {"eV": 2.92, "percent_on_the_guest": 23}, "lowest_empty_orbital": {"eV": 7.12, "percent_on_the_guest": 0}}}}}, "structure": {"host": {"relaxed_in": "r²SCAN+rVV10", "relaxed_by": "our DFT code", "cell": {"a": 2.501, "c": 6.529}, "sites": [["B", "2c", "1/3", "2/3", 0.25], ["N", "2d", "1/3", "2/3", 0.75]], "starting_structure": "a measured one from the Crystallography Open Database"}, "defect_in_r²SCAN+rVV10": {"supercell_vectors_Å": [[3.751, -6.497, 6.529], [-7.502, 0.0, 6.529], [-5.001, -8.662, 0.0]], "the_16_nearest_atoms_from_the_guest_by_charge_Å": {"+1": [["N", -1.39, -0.84, -0.77], ["N", 0.03, 1.62, -0.78], ["N", 1.42, -0.82, -0.87], ["N", 0.01, -0.01, 2.05], ["B", 0.01, 1.48, 2.23], ["B", 1.3, -0.75, 2.22], ["B", -1.27, -0.75, 2.24], ["B", -2.53, -0.03, -1.01], ["B", -1.24, 2.21, -1.02], ["B", -1.29, -2.21, -1.09], ["B", 1.27, 2.22, -1.09], ["B", 1.28, -2.24, -1.11], ["B", 2.58, 0.01, -1.1], ["N", -2.48, 1.43, -1.0], ["N", 0.01, -2.9, -1.13], ["N", 2.52, 1.44, -1.14]], "0": [["N", -1.45, -0.84, -0.64], ["N", 0.0, 1.68, -0.63], ["N", 1.45, -0.83, -0.66], ["N", 0.0, 0.0, 2.17], ["B", -1.3, -2.2, -0.94], ["B", -2.56, -0.02, -0.92], ["B", 1.3, -2.21, -0.92], ["B", 2.57, -0.02, -0.92], ["B", -1.26, 2.23, -0.91], ["B", 1.26, 2.23, -0.94], ["B", 1.28, -0.74, 2.29], ["B", -1.28, -0.74, 2.31], ["B", 0.0, 1.48, 2.3], ["N", -2.5, 1.45, -0.91], ["N", 0.0, -2.89, -0.94], ["N", 2.5, 1.44, -0.94]], "-2": [["N", 1.36, -1.16, -0.64], ["N", -1.39, -1.16, -0.59], ["N", -0.02, 1.15, -1.57], ["B", -0.02, 0.95, 1.92], ["B", -1.24, 1.79, -1.29], ["B", 1.22, 1.79, -1.32], ["N", -0.02, -0.42, 2.67], ["B", 2.52, -0.42, -0.95], ["B", -2.54, -0.42, -0.92], ["N", -2.5, 1.04, -1.09], ["N", 2.49, 1.04, -1.13], ["B", 1.26, -2.55, -0.77], ["B", -1.28, -2.54, -0.76], ["B", 1.21, -1.12, 2.55], ["B", -1.26, -1.12, 2.57], ["N", 1.24, 1.77, 2.26]]}}}, "notes": {"on all the methods": ["Charges from +2 to −2 were calculated, in a supercell of 96 atoms whose images lie 9.9 Å apart. There, at one mean-value k-point, away from Γ, VASP relaxed 47 defect structures with PBEsol, and then, with r²SCAN+rVV10, the best at each charge that the defect held. A relaxation stops, often at its first step in the second functional, once it is predicted to gain under 4 meV more in the first or 8 meV in the second (16 after its first step), and that gain is counted. One that runs out of steps may have up to 50 meV left. The size correction (after Kumagai and Oba) uses a static permittivity of 3.2 to 6.3 by axis. Of the structures in PBEsol, 28 began from random distortions, at charges of 0, −1 and −2. Where PBEsol left other forms near the best there, the lowest few were relaxed in r²SCAN+rVV10 too. Last, five in PBEsol began from the best structure of a nearby charge. That stage found no clearly lower state that is counted.", "An electron that might trap itself beside it wasn't sought.", "Every value leaves out spin–orbit coupling, which in r²SCAN+rVV10 hardly changes the host's gap.", "The host was relaxed with its symmetry kept. On a coarser k-mesh that both codes took, VASP's gap with the supercell's PAW files differs from our DFT code's in HSE06 by −0.008 eV (−0.1%), and in DD-RSH-CAM by −0.008 eV (−0.1%).", "DD-RSH-CAM's share of exact exchange comes from the electronic permittivity in r²SCAN, and wasn't made self-consistent. Fitted to the screening in the random-phase approximation on r²SCAN's bands, its inverse range is 1.42 Å⁻¹.", "The search can still miss a lower structure. In 91 settled defects of a random sample, twelve further random starting structures at each charge that they held lowered the least energy at some Fermi level by over 0.1 eV in 11, in r²SCAN's first supercell. The median of those falls was 0.4 eV (17% of the gap), and the largest 1.9 eV. Counting unstable charges too, 27 of 424 states fell by over 0.1 eV. This record's values include no such further random structures.", "To scale any error here, 0.1 eV is 1.8% of this crystal's gap in HSE06. The tests and other runs of ours that the methods' notes cite mostly used earlier builds of the programs."], "on r²SCAN+rVV10": ["Aligned by the mean electrostatic potential, HSE06's valence-band top lies 0.55 eV below r²SCAN+rVV10's, and its conduction-band bottom 0.21 eV above r²SCAN+rVV10's, whose gap is 4.76 eV with the supercell's settings. Unless it is said below, a deep level stays put while those edges move, so its depth changes by that edge's shift.", "With r²SCAN+rVV10, VASP also relaxed the states that are stable or nearly so in a larger supercell, of 200 atoms whose images lie 12.5 Å apart, and corrected them likewise. That changed their energies by −0.09 eV at +1 with the hole trapped, −0.01 eV at 0, −0.04 eV at −1 and −0.12 eV at −2. The results include those changes, while the structures and the relaxation that follows a capture are the first cell's. Any other charge takes the change of the nearest one that was repeated without a trapped carrier. Counting from the valence-band top, the first cell alone gave (+1/0) at 0.50 eV; (0/−2) at 4.69 eV.", "At the level (+1/0) the hole is localised on a single N (one with 2 B and 1 Ga neighbours). Its energy is taken from the orbital that it empties, in the distorted cell with that orbital filled, since r²SCAN would spread it out, and moves with the valence-band top from r²SCAN to HSE06. The level (0/−2) takes more than one electron at once, but there the charge −1 lies 0.09 eV higher, so near that a negative U isn't shown.", "At a charge of 0, it has 4 N at 1.80 to 2.17 Å, where B had 3 N at 1.44 Å, and lies 1.1 Å off the site. At a charge of −2, it has 3 N at 1.90 to 1.95 Å and 1 B at 2.15 Å, where B had 3 N at 1.44 Å, and lies 1.0 Å off the site. At a charge of +1 the defect has the localised hole. 50% of its orbital is on one N. The N's 2 bonds to B, of 1.41 Å, lengthen by 0.04 Å, and its bond to Ga, of 1.80 Å, lengthens by 0.06 Å.", "At a charge of −2 the defect can capture a hole from the valence-band top, which frees 4.54 eV. The atoms then move, by 1.8 amu^½ Å in mass-weighted distance, and give 1.02 eV to phonons, so the emission peaks at 3.53 eV. Of that relaxation, 0.12 eV is the correction for the cell's size, mostly for the ions' polarisation beyond it. The motion and its forces are only those within the cell. By the forces that set off that motion, the phonons' mean energy is 93 meV, and so the Huang–Rhys factor is 11. That makes the band 0.72 eV wide at half its height in the cold, and 0.74 eV at 300 K. The two states' parabolas cross 3.1 eV up, which is the classical barrier to capture without light. Any error in HSE06's gap passes into these energies. This capture is at the level (−1/−2), 4.54 eV above the valence-band top and 0.97 eV below the conduction-band bottom. That isn't among the levels above, since the state at a charge of −1 misses being stable by 0.09 eV where it comes nearest. In that state, with one unpaired electron and 40% of the atoms' spin on one Ga, it has 3 N at 1.84 to 1.87 Å, where B had 3 N at 1.44 Å, and lies 1.0 Å off the site. Stiff modes rule the phonons' mean energy, so the Huang–Rhys factor is a lower bound. In our tests of an earlier version of this method in GaN, emission peaks were 0.15 to 0.9 eV too low, or 4 to 26% of its gap.", "Each layer's mean position in its plane was held, since in a supercell one defect can make whole layers slide, as it couldn't in a large crystal.", "N₂ is taken as no richer than at 1000 K and 1 bar, and all else is at 0 K.", "The supercell's shape and volume were held, and the strain around this Ga reaches its images, so the formation energies may be too high or too low.", "In GaN, two holes that spread as far over their neighbours as this one still came out about 0.2 eV too deep, or 6% of its gap, in the larger supercell. HSE06 often makes so wide a gap too narrow, by a few tenths of an eV or, in the widest, by over 2 eV, so levels may lie further from one edge or both than is given, and one just inside the true gap may be missed. The edges' error also passes into the formation energies of charged states, and of those with a shallow or localised carrier.", "The chemical potentials rest on energies at 0 K in r²SCAN+rVV10, by our DFT code, of the elements, the host and any competing phases, each relaxed within its symmetry and searched for lower magnetic states in small cells. Those phases were picked from lists of known and predicted crystals by earlier calculations and learned potentials' estimates, so one may have been missed. Unmeasured cells that seem to be only the host with a little of the guest weren't counted.", "The formation energy depends only on the difference between the two chemical potentials, and other pairs may give the same.", "Only the nearest neighbours are listed, so longer bonds may be left out."], "on HSE06": ["Our DFT code then relaxed the perfect cell and six of the defect's structures in HSE06, on the same lattice but without dispersion forces. The perfect cell's atoms hardly moved. The valence-band top is the perfect cell's highest level, moved by HSE06's step from its k-point to the true top, and the gap of 5.5 eV is HSE06's by our DFT code.", "At each structure's end our DFT code searched for a lower electronic state, with the net spin free. The atoms were held in that search, so it can miss a state that is lower only once they have moved. For the states that count it found none more than 0.03 eV lower.", "With r²SCAN+rVV10, VASP also relaxed the states that are stable or nearly so in a larger supercell, of 200 atoms whose images lie 12.5 Å apart, and corrected them likewise. That changed their energies by −0.09 eV at +1, −0.01 eV at 0, −0.04 eV at −1 and −0.12 eV at −2. HSE06 wasn't run in that cell, and its energies at those charges are given the same changes. Any other charge takes the change of the nearest one that was repeated without a trapped carrier. Where its own hole is spread and not trapped, that state takes the change of the one without it.", "Its levels in HSE06 aren't settled, since the study in r²SCAN, with self-interaction taken out, traps a hole on it, and the hybrid binds it less than that study does, and by under 0.6 eV if at all, starting from a structure from that study.", "Counting from the valence-band top, the study from r²SCAN+rVV10's energies, in the same gap, has (+1/0) at 0.58 eV; (0/−2) at 4.63 eV. That study's energy at a charge of +1 isn't plain r²SCAN's, whose self-interaction tends to spread a carrier. The trapped hole's energy is taken from its orbital, as calculated in the same structure without that carrier.", "These further numbers aren't settled. By HSE06's own states, at +2, +1, 0, −1 and −2, (+1/0) lies 0.04 eV above the valence-band top, and (0/−2) lies 0.77 eV below the conduction-band bottom."], "on DD-RSH-CAM": ["Our DFT code then relaxed the perfect cell and six of the defect's structures in DD-RSH-CAM, on the same lattice but without dispersion forces. The perfect cell's atoms hardly moved. The valence-band top is the perfect cell's highest level, moved by DD-RSH-CAM's step from its k-point to the true top, and the gap of 6.7 eV is DD-RSH-CAM's by our DFT code. DD-RSH-CAM's share of exact exchange falls from 100% at short range to 26% at long range, which is the inverse of the crystal's electronic permittivity, and is half way between at 0.3 Å.", "At each structure's end our DFT code searched for a lower electronic state, with the net spin free. The atoms were held in that search, so it can miss a state that is lower only once they have moved. For the states that count it found none more than 0.03 eV lower.", "With r²SCAN+rVV10, VASP also relaxed the states that are stable or nearly so in a larger supercell, of 200 atoms whose images lie 12.5 Å apart, and corrected them likewise. That changed their energies by −0.09 eV at +1, −0.01 eV at 0, −0.04 eV at −1 and −0.12 eV at −2. DD-RSH-CAM wasn't run in that cell, and its energies at those charges are given the same changes. Any other charge takes the change of the nearest one that was repeated without a trapped carrier. Where its own hole is spread and not trapped, that state takes the change of the one without it.", "As the Fermi level rises through the gap, the defect's charge goes from +1 to 0, then −2. (+1/0) lies 0.67 eV above the valence-band top and 6.06 eV below the conduction-band bottom. (0/−2) lies 5.59 eV above the valence-band top and 1.14 eV below the conduction-band bottom. It takes more than one electron at once (negative U), and there the charge −1 lies 0.15 eV higher.", "Counting from the valence-band top, the study from r²SCAN+rVV10's energies, in HSE06's gap of 5.5 eV, has (+1/0) at 0.58 eV; (0/−2) at 4.63 eV. That puts (+1/0) 4.93 eV and (0/−2) 0.88 eV below HSE06's conduction-band bottom. That study's energy at a charge of +1 isn't plain r²SCAN's, whose self-interaction tends to spread a carrier. The trapped hole's energy is taken from its orbital, as calculated in the same structure without that carrier.", "At a charge of 0, it has 3 N at 1.78 Å, where B had 3 N at 1.44 Å, and lies 0.9 Å off the site. At a charge of +1, with one unpaired electron and 64% of the atoms' spin on one N, it has 4 N at 1.79 to 2.05 Å, where B had 3 N at 1.44 Å, and lies 1.1 Å off the site. At a charge of −2, it has 3 N at 1.90 to 1.93 Å and 1 B at 2.17 Å, where B had 3 N at 1.44 Å, and lies 1.0 Å off the site.", "The defect's own relaxation in DD-RSH-CAM gained 0.32 eV at +2, 0.08 eV at +1, 0.10 eV at 0, 0.07 eV at −1 and 0.06 eV at −2. With self-interaction taken out, the study in r²SCAN traps a hole 0.58 eV from the valence-band top, at a charge of +1. Methods can differ by half an eV or more on such a carrier, even on one structure.", "The following capture's numbers are only for information, and aren't settled, since one of its two states isn't counted as stable. At a charge of −2 the defect can capture a hole from the valence-band top, which frees 5.43 eV. The atoms then move, by 1.8 amu^½ Å in mass-weighted distance, and give 1.19 eV to phonons, so the emission peaks at 4.24 eV. Of that relaxation, 0.12 eV is the correction for the cell's size, mostly for the ions' polarisation beyond it. The motion and its forces are only those within the cell. By the forces that set off that motion, the phonons' mean energy is 96 meV, and so the Huang–Rhys factor is 12. That makes the band 0.80 eV wide at half its height in the cold, and 0.82 eV at 300 K. The two states' parabolas cross 3.8 eV up, which is the classical barrier to capture without light. Any error in DD-RSH-CAM's gap passes into these energies. This capture is at the level (−1/−2), 5.43 eV above the valence-band top and 1.30 eV below the conduction-band bottom. That isn't among the levels above, since the state at a charge of −1 misses being stable by 0.15 eV where it comes nearest. In that state, with one unpaired electron and 47% of the atoms' spin on one Ga and one B, it has 3 N at 1.84 Å, where B had 3 N at 1.44 Å, and lies 0.9 Å off the site.", "Each layer's mean position in its plane was held, since in a supercell one defect can make whole layers slide, as it couldn't in a large crystal.", "The search can miss holes that are trapped on separate anions, and the hybrid was given a further start for them only where its notes say so, on one choice of atoms. So a state with several holes may lie lower than any here, by some tenths of an eV or more, which would move or add levels on the valence band's side.", "Only the nearest neighbours are listed, so longer bonds may be left out."]}, "run_times": ["HSE06 single point, with a search for lower states, in our DFT code (96 atoms): 127 s on 8 vCPUs (AMD EPYC).", "HSE06 relaxation, with a search for lower states, in our DFT code (96 atoms): 59 s on 8 vCPUs (AMD EPYC).", "HSE06 band edges of the host in our DFT code (4 atoms): 4 s on 16 vCPUs (AMD EPYC).", "HSE06 relaxation, with a search for lower states, in our DFT code, 6 runs (96 atoms): 13 to 24 s each on one H200.", "DD-RSH-CAM single point, with a search for lower states, in our DFT code (96 atoms): 214 s on 8 vCPUs (AMD EPYC).", "DD-RSH-CAM relaxation, with a search for lower states, in our DFT code (96 atoms): 92 s on 8 vCPUs (AMD EPYC).", "DD-RSH-CAM band edges of the host in our DFT code (4 atoms): 5 s on 16 vCPUs (AMD EPYC).", "DD-RSH-CAM relaxation, with a search for lower states, in our DFT code, 6 runs (96 atoms): 19 to 43 s each on one H200.", "DD-RSH-CAM single point, with a search for lower states, in our DFT code (96 atoms): 16 s on one H200.", "r²SCAN+rVV10 single point, with a search for lower states, in our DFT code, 4 runs (96 atoms): 48 to 76 s each on 8 vCPUs (AMD EPYC, Intel Xeon).", "r²SCAN+rVV10 single point of a reference in our DFT code, 2 runs (4 to 12 atoms): 5 to 7 s each on 8 vCPUs (AMD EPYC).", "G₀W₀ of the host in our DFT code (4 atoms): 4 s on 32 vCPUs (AMD EPYC).", "G₀W₀ of a doped supercell in our DFT code, 2 runs (96 atoms): 41 to 42 s each on 16 vCPUs (AMD EPYC)."]}